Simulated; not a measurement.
{"formula": "Hf3TiO8", "space_group": "P-1", "property": "point defect", "of": {"defect": "N on O's site", "site": ["O", "2i", 0.0391, 0.0346, 0.6243]}, "method": {"name": "HSE06 supercell at one k-point, with the atoms relaxed from where r²SCAN left them after a search in PBEsol, and corrected for its size, with r²SCAN's changes of energy in a larger supercell of 192 atoms", "program": "VASP 6.6.1, with our DFT code for the band gap and the permittivities, and pydefect 0.10.1 for the correction", "known_error": "Only two deep acceptors' levels were checked, which were 0.06 and 0.13 eV deeper than measured; those tests had no larger supercell and no relaxation in the hybrid."}, "notes": ["In such a compound of Ti, HSE06's gap may be too wide as well as too narrow, and the levels' depths err with it.", "The remaining notes are on the crystal's structure and ground state.", "In a wide-gap oxide of Ti, V, Nb, Ta, Mo or W, the gap in r²SCAN is typically 0 to 15% below the measured edge of absorption, by our tests."], "caution": "Some of these results are doubtful; see the notes after them.", "structure": {"cell": {"a": 5.044, "b": 5.26, "c": 10.203, "alpha": 90.66, "beta": 90.83, "gamma": 99.17}, "sites": [["Hf", "2i", 0.2154, 0.2859, 0.4804], ["Hf", "2i", 0.2183, 0.2916, 0.9786], ["Hf", "2i", 0.2201, 0.794, 0.7704], ["Ti", "2i", 0.2484, 0.7938, 0.2731], ["O", "2i", 0.0391, 0.0346, 0.6243], ["O", "2i", 0.0505, 0.0217, 0.1219], ["O", "2i", 0.0613, 0.533, 0.6248], ["O", "2i", 0.0633, 0.5293, 0.1342], ["O", "2i", 0.4273, 0.6471, 0.407], ["O", "2i", 0.426, 0.6567, 0.9168], ["O", "2i", 0.4337, 0.137, 0.3383], ["O", "2i", 0.4449, 0.16, 0.8323]], "relaxed_in": "r²SCAN", "starting_structure": "an ordered model of a disordered alloy, made by putting other elements into a structure from the Materials Project or the Crystallography Open Database and relaxing it with the learned potential PET-OMat"}, "values": {"host_band_gap_eV": 4.67, "stable_charges": [3, 1, -1], "further_charges_may_be_stable": true, "transition_levels": [{"charges": "+3/+1", "above_valence_band_eV": 1.51, "below_conduction_band_eV": 3.16}, {"charges": "+1/-1", "above_valence_band_eV": 1.76, "below_conduction_band_eV": 2.91}]}, "ground_state": {"method": "r²SCAN", "program": "our DFT code", "energy_above_hull_meV_per_atom": 27, "magnetic_order": "none"}, "notes_on_the_results": {"notes": ["Charges from +3 to −1 were calculated, in a supercell of 96 atoms whose images lie 10.5 Å apart. There, at one mean-value k-point, away from Γ, VASP relaxed 111 defect structures with PBEsol, and then, with r²SCAN, the best at each charge that the defect held. A relaxation stops, often at its first step in the second functional, once it is predicted to gain under 4 meV more in the first or 8 meV in the second, and that gain is counted. One that runs out of steps may have up to 50 meV left. The size correction (after Kumagai and Oba) uses a static permittivity of 18 to 30 by axis. Each of three sites of O had its own search through the charges. The numbers here are for the site O1, on which the defect costs least in r²SCAN, to within 0.05 eV, at a charge of +1. Of the eight sites that O has, only three were calculated.", "VASP then relaxed the perfect cell and five of the defect's structures in HSE06, on the same lattice. The perfect cell's atoms moved by up to 0.02 Å, which gained 0.06 eV, and the defect's structures were given the same moves beforehand. The valence-band top is the perfect cell's highest level, moved by r²SCAN's step from its k-point to the true top. The gap of 4.67 eV is HSE06's by our DFT code on r²SCAN's structure, plus the 0.08 eV by which relaxing widened it at the cell's k-point. These values leave out spin–orbit coupling, which hardly changes the ground state's gap.", "With r²SCAN, VASP also relaxed the states that are stable or nearly so in a larger supercell, of 192 atoms whose images lie 13.4 Å apart, and corrected them likewise. That changed their energies by +0.08 eV at +3, +0.02 eV at +2, 0.00 eV at +1, −0.01 eV at 0 and 0.00 eV at −1. HSE06 wasn't run in that cell, and its energies at those charges are given the same changes.", "As the Fermi level rises through the gap, the defect's charge goes from +3 to +1, then −1. (+3/+1) lies 1.51 eV above the valence-band top and 3.16 eV below the conduction-band bottom. It takes more than one electron at once (negative U), and there the charge +2 lies 0.15 eV higher. (+1/−1) lies 1.76 eV above the valence-band top and 2.91 eV below the conduction-band bottom. It takes more than one electron at once (negative U), and there the charge 0 lies 0.32 eV higher.", "Counting from the valence-band top, the study from r²SCAN's energies, in HSE06's gap of 4.59 eV on r²SCAN's structure, has (+3/+1) at 1.31 eV; (+1/−1) at 1.55 eV.", "At a charge of −1, it has 1 Ti at 1.95 Å, 3 Hf at 2.09 to 2.21 Å and 1 O at 2.47 Å, where O had 3 Hf at 2.10 to 2.25 Å, 1 Ti at 2.10 Å and 1 O at 2.44 Å. At a charge of +1, it has 1 O at 1.50 Å, 1 Ti at 1.99 Å and 2 Hf at 2.29 to 2.32 Å, where O had 3 Hf at 2.10 to 2.25 Å, 1 Ti at 2.10 Å and 1 O at 2.44 Å (of which 1 Hf is now 2.35 Å away), and lies 0.3 Å off the site. At a charge of +3, it has 2 O at 1.42 to 1.46 Å, 1 Ti at 1.97 Å and 1 Hf at 2.25 Å, where O had 3 Hf at 2.10 to 2.25 Å, 1 Ti at 2.10 Å and 1 O at 2.44 Å (of which 2 Hf are now 2.84 to 3.42 Å away), and lies 1.3 Å off the site.", "The defect's own relaxation in HSE06 gained 0.03 eV at +3, 0.02 eV at +2, 0.01 eV at +1, 0.02 eV at 0 and 0.01 eV at −1.", "The following capture's numbers are only for information, and aren't settled, since one of its two states isn't counted as stable. At a charge of 0 the defect can capture an electron from the conduction-band bottom, which frees 3.23 eV. The atoms then move, by 2.8 amu^½ Å in mass-weighted distance, and give 1.27 eV to phonons, so the emission peaks at 1.96 eV. Of that relaxation, 0.32 eV is the correction for the cell's size, mostly for the ions' polarisation beyond it. The motion and its forces are only those within the cell. By the forces that set off that motion, the phonons' mean energy is 60 meV, and so the Huang–Rhys factor is 21. That makes the band 0.65 eV wide at half its height in the cold, and 0.72 eV at 300 K. The two states' parabolas cross 0.76 eV up, which is the classical barrier to capture without light. Any error in HSE06's gap passes into these energies. This capture is at the level (0/−1), 1.44 eV above the valence-band top and 3.23 eV below the conduction-band bottom. That isn't among the levels above, since the state at a charge of 0 misses being stable by 0.32 eV where it comes nearest. In that state, with one unpaired electron and 58% of the atoms' spin on one N, it has 1 Ti at 1.99 Å, 3 Hf at 2.19 to 2.35 Å and 1 O at 2.31 Å, where O had 3 Hf at 2.10 to 2.25 Å, 1 Ti at 2.10 Å and 1 O at 2.44 Å.", "The levels on the other sites are only for information, and are from r²SCAN's energies in the first supercell, counted from HSE06's valence-band top. On O2 it costs 0.11 eV more in mid-gap, and has (+3/−1) at 1.54 eV. On O6 it costs 0.81 eV more in mid-gap, and has (+3/+2) at 1.34 eV; (+2/0) at 1.62 eV; (0/−1) at 2.12 eV.", "No charge more positive than +3 was calculated, though it may reach one, so a level may be missing. Only the nearest neighbours are listed, so longer bonds may be left out. An element's sites are numbered in the order in which the structure lists them."]}, "run_times": {"this_property": ["Our DFT code, r²SCAN single point (24 atoms, 40 k-points): 21 s on 4 vCPUs (Intel Xeon 6975P-C).", "Our DFT code, HSE06 single point with band energies (24 atoms, 18 k-points, bands at 7 k-points): 2.8 min on 16 vCPUs (AMD EPYC).", "Our DFT code, r²SCAN single point with band energies (24 atoms, 72 k-points, bands at 4 k-points): 32 s on 4 vCPUs (Intel Xeon 6975P-C).", "Our DFT code, r²SCAN DFPT Γ-point phonons, permittivity and Born charges with their ground state (24 atoms, 40 k-points, further k-points of its own for the field's response): 3.3 min on 16 vCPUs (Intel Xeon).", "pydefect, finite-size charge corrections, 124 runs: 2 to 6 s each on 4 vCPUs, summing to 7.9 min.", "Its runs, timed or not, include those on the perfect crystal, and the semilocal search for the defect's structures."]}}